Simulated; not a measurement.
{"formula": "C12H8CdN2O3S2", "space_group": "P-1", "property": "band gap", "method": {"name": "HSE06, without phonons or spin–orbit coupling, but for the values that name the coupling", "program": "dft", "known_error": "In our tests on 150 semiconductors to which it gave 1 to 4 eV, HSE06 missed the measured gap by 0.3 eV on average, and was up to about 1 eV too narrow in ionic ones."}, "notes": ["Coordinates of k are in the reciprocal axes of the conventional cell."], "values": {"band_gap_eV": 3.35, "gap_type": "indirect", "valence_top_at": "zone-boundary point k = (0, 0, 0.5)", "conduction_bottom_at": "zone-boundary point k = (0.5, 0, 0)", "least_direct_gap_eV": 3.5, "least_direct_gap_at": "zone-boundary point k = (0, 0, 0.5)", "band_gap_with_spin_orbit_eV": 3.35}, "structure": {"cell": {"a": 6.395, "b": 9.17, "c": 10.5, "alpha": 76.35, "beta": 83.51, "gamma": 83.22}, "sites": [["N", "2i", 0.2252, 0.1801, 0.3911], ["N", "2i", 0.2383, 0.1159, 0.1491], ["H", "2i", 0.1823, 0.3307, 0.5114], ["H", "2i", 0.2013, 0.1357, 0.718], ["H", "2i", 0.2054, 0.1837, 0.9517], ["H", "2i", 0.2472, 0.919, 0.9164], ["H", "2i", 0.2602, 0.8618, 0.7064], ["H", "2i", 0.3105, 0.7059, 0.105], ["H", "2i", 0.3218, 0.6732, 0.5674], ["H", "2i", 0.3472, 0.6158, 0.3469], ["Cd", "2i", 0.1983, 0.3553, 0.1878], ["C", "2i", 0.2072, 0.2122, 0.5085], ["C", "2i", 0.2182, 0.1011, 0.6253], ["C", "2i", 0.2316, 0.0865, 0.0322], ["C", "2i", 0.2512, 0.952, 0.6184], ["C", "2i", 0.2555, 0.9394, 0.013], ["C", "2i", 0.2553, 0.0344, 0.3825], ["C", "2i", 0.2654, 0.0007, 0.2547], ["C", "2i", 0.2713, 0.9145, 0.4947], ["C", "2i", 0.2894, 0.8204, 0.1182], ["C", "2i", 0.2941, 0.8486, 0.2439], ["C", "2i", 0.3061, 0.7627, 0.4798], ["C", "2i", 0.3186, 0.731, 0.3589], ["O", "2i", 0.1755, 0.6678, 0.8937], ["O", "2i", 0.3355, 0.4111, 0.9735], ["O", "2i", 0.4847, 0.5656, 0.7718], ["S", "2i", 0.0912, 0.454, 0.7526], ["S", "2i", 0.2881, 0.5326, 0.8579]], "relaxed_in": "r²SCAN+rVV10", "starting_structure": "a measured one from the Crystallography Open Database"}, "ground_state": {"method": "r²SCAN+rVV10", "program": "dft", "energy_above_hull_meV_per_atom": 218, "band_gap_eV": 2.59, "magnetic_order": "none"}, "notes_on_the_results": {"notes": ["Spin–orbit coupling doesn't change the gap in r²SCAN on this structure, and so is taken not to change HSE06's."]}, "run_times": {"this_property": ["HSE06 single point with band energies (56 atoms, 18 k-points, bands at 8 k-points): 50 s on 32 vCPUs (AMD EPYC).", "r²SCAN single point, 2 runs (56 atoms): 13 s (18 k-points) and 25 s (72 k-points) on 16 vCPUs (AMD EPYC).", "r²SCAN single point with band energies, 2 runs (56 atoms, 18 k-points): 21 s (bands at 52 k-points) and 29 s (bands at 95 k-points) on 16 vCPUs (AMD EPYC).", "r²SCAN+SOC single point with band energies (56 atoms, 18 k-points, with a search for the band edges over many further k-points): 45 s on 16 vCPUs (AMD EPYC).", "Together these used 62 vCPU-minutes.", "Of these, the runs added for a study of the band edges with spin–orbit coupling (methods run: r²SCAN, r²SCAN+SOC) used 35 vCPU-minutes.", "A calculation may also rest on runs that weren't added for it."]}}